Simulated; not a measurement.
{"material": "amorphous Na₂Si₂O₅", "defect": "Ti in place of Si", "method": "These results are calculated by density functional theory, in the hybrid HSE06 unless a key names another functional. The film is modelled by 6 periodic cells, with no surface, which were chosen from 8 for a low energy, a wide gap and few dangling bonds. First the learned potential PET-MAD-S 1.6 quenched them from the melt at about 70 K/ps, with springs to keep hot anions from pairing. r²SCAN then aged each by keeping whichever of over 100 local disturbances lowered it, and r²SCAN+rVV10 relaxed it to zero stress. Plain r²SCAN then relaxed its atoms once more. Each site is a random Si atom of a cell. The film only relaxes about the defect, and isn't melted or annealed with it, so an impurity that was there during growth may be bonded otherwise. Our plane-wave PAW DFT code relaxed each charge at fixed volume and spin, first in r²SCAN (500 eV) from distorted starts and from the neighbouring charges' structures, and then in HSE06 (450 eV) from the best of those, at the k-point (¼, ¼, ¼), with Γ too for the band edges. Spin–orbit coupling and zero-point motion are left out. Charged cells have Kumagai and Oba's correction, and vertical levels that of Gake et al., both in our own code, with the film's dielectric constants from perturbation theory in r²SCAN, at Γ in one to three of its cells.", "known_error": "In our tests, mostly on vacancies, H and main-group guests in oxides and nitrides, a site's thermodynamic level in HSE06 moved by 0.05 eV in VASP at the same structures (root mean square), by 0.2 in a cell four times as large, and by 0.2 with 60% more starts, which moved a mean of six sites by 0.1. Most hardly moved, and a few by 1 eV or more. Those starts moved HSE06's vertical levels by 0.4 eV, and formation energies in both HSE06 and r²SCAN by 0.2, apart from two sites in Si₃N₄. Where we compared them, HSE06's gaps of such cells lay from about 1.5 eV under measured ones (SiO₂ and AlN) to about 1 over (Nb₂O₅), so whether a level near an edge is in a real film's gap isn't settled.", "check_against_measurements": "In HSE06, eleven vertical levels in amorphous oxides were 0.9 eV from measured absorption, photoemission and detrapping energies (root mean square), which misses our bar of 0.6, though an absorption also has the attraction that these leave out. The error in a change was 1.2 eV, against 2.1 for predicting none. HSE06's thermodynamic levels in two silicate glasses failed against redox potentials in melts: under 80% of pairs were in order, and changes were worse than predicting none. A melt compensates each charge and these cells don't, and the errors follow the defect's charge, by about 1 eV for each unit.", "warnings": ["Some of these results are doubtful; see the notes after them."], "definitions": "A level is the Fermi level at which two relaxed charges are equal in energy, whatever barrier lies between them. A vertical level keeps the atoms of its first charge, and has no attraction between electron and hole. Each method's edges are its own highest filled and lowest empty levels of the same cell with nothing added. They can be tail states, and they and the film's own traps can lie on the miscoordinated atoms that a fast quench leaves. U is the level at which a charge gains an electron less that at which it loses one. It is given only at sites where every carrier is on or beside the defect, and the spin on the Ti changes in both steps with no bond between anions made or broken, so its mean needn't be the difference of the mean levels. A carrier counts as spread if under about half of it lies in a sphere of 15 atoms' volume. So small a cell can't hold a shallow, hydrogen-like state. A state with no unpaired electron is spin-restricted. Each method has its own state of each charge, which is the lowest that it found, except that one with a spread carrier has to be 0.7 eV lower to count, and one with a carrier trapped elsewhere 0.5 eV. Charges that weren't tried can be lower, as the film itself can trap further carriers. A bond is any contact within 0.45 Å of the covalent radii's sum that no third atom bridges at over 80°. Formation energies have the Fermi level at the method's own valence edge, and exchange atoms with ω-Ti and Si. They leave out what the glass itself gained, where undoing the defect shows a gain. If the Ti held all the change, its formal valence would be the charge plus 4. An atom's spin or share is that in its Voronoi cell.", "charges_tried": ["+1", "0", "−1", "−2"], "site": "2 of 6", "place_angstrom": [7.6, 4.95, 5.61], "bonds_of_the_Si_that_was_there_in_r2scan": "O at 1.55, O at 1.65, O at 1.66, O at 1.67 Å", "the_host_cells_atoms_by_number_of_bonds_in_r2scan": {"Na": {"3": 1, "4": 2, "5": 10, "6": 8, "7": 1, "8": 2}, "O": {"2": 7, "3": 24, "4": 22, "5": 6, "6": 1}, "Si": {"4": 24}}, "structure_before_relaxing_made_from_the_r2scan_host": {"lattice_angstrom": [[10.589, -0.218, 0.192], [-0.207, 11.589, 0.108], [0.203, 0.111, 12.013]], "positions_angstrom": {"Na1": [7.63, 2.63, 9.04], "Na2": [1.28, 5.92, 12.52], "Na3": [9.73, 9.2, 6.45], "Na4": [4.71, 7.8, 6.11], "Na5": [3.9, 10.89, 1.09], "Na6": [6.11, 7.22, 3.05], "Na7": [7.32, 7.64, 7.74], "Na8": [10.14, 3.08, 7.46], "Na9": [3.55, 5.18, 3.94], "Na10": [4.49, 3.55, 10.03], "Na11": [-0.04, -0.56, 8.69], "Na12": [2.66, 6.22, 9.06], "Na13": [10.34, 0.26, 1.54], "Na14": [6.35, 6.06, 10.46], "Na15": [8.47, 9.91, -0.77], "Na16": [1.12, 0.58, 6.24], "Na17": [0.13, 6.3, 6.64], "Na18": [10.03, 1.75, 10.68], "Na19": [1.95, 9.07, 9.45], "Na20": [0.63, -2.42, -0.08], "Na21": [10.51, 3.63, 4.71], "Na22": [2.72, 2.53, 1.8], "Na23": [6.07, 3.47, 3.04], "Na24": [7.09, 10.7, 7.96], "O25": [6.88, 3.52, 5.14], "O26": [8.97, 4.7, 6.29], "O27": [8.69, 7.25, 2.3], "O28": [9.5, 3.69, 9.56], "O29": [9.94, 1.62, 5.39], "O30": [3.19, 9.87, 3.09], "O31": [9.52, 7.58, 7.89], "O32": [2.31, 2.01, 10.47], "O33": [8.55, 6.33, 10.06], "O34": [9.19, 9.74, 1.45], "O35": [4.8, 10.33, 9.08], "O36": [2.68, 4.79, 1.67], "O37": [4.0, 2.84, 3.66], "O38": [3.38, 9.64, 5.76], "O39": [2.21, 0.61, 0.86], "O40": [1.22, 10.08, 7.29], "O41": [10.0, 8.9, 3.87], "O42": [6.77, 9.18, 6.07], "O43": [9.12, 11.16, 7.12], "O44": [3.33, 0.87, 8.36], "O45": [10.87, 6.03, 9.72], "O46": [6.66, 3.73, 10.69], "O47": [3.83, 8.18, 1.29], "O48": [-0.37, 8.85, 10.09], "O49": [1.34, 4.55, 6.21], "O50": [9.85, 2.36, 1.01], "O51": [5.23, 1.54, 5.68], "O52": [5.95, 10.62, 11.44], "O53": [4.0, 7.47, 3.92], "O54": [2.32, 7.65, 11.35], "O55": [4.0, 4.69, 6.37], "O56": [0.61, -0.02, 11.02], "O57": [6.42, 5.73, 6.49], "O58": [4.94, 5.55, 8.74], "O59": [10.33, 6.32, 4.16], "O60": [2.7, 7.83, 7.53], "O61": [6.31, 1.39, 0.26], "O62": [4.77, 3.45, 0.67], "O63": [7.71, 5.8, 4.2], "O64": [5.37, 10.6, 4.28], "O65": [1.6, 7.87, 2.7], "O66": [2.75, 2.36, 5.96], "O67": [3.27, 0.37, 4.45], "O68": [9.41, 4.61, 2.48], "O69": [9.77, 4.9, 11.94], "O70": [0.74, 1.62, 8.29], "O71": [5.94, 3.35, 7.55], "O72": [2.71, 3.46, 8.32], "O73": [4.24, 5.93, -0.13], "O74": [3.23, -0.43, 10.65], "O75": [7.06, 9.03, 9.55], "O76": [7.4, 9.21, 3.46], "O77": [5.37, 1.11, 9.97], "O78": [8.02, 0.57, 10.18], "O79": [1.17, 8.23, 5.38], "O80": [5.25, 5.4, 2.31], "O81": [7.44, 3.58, 1.16], "O82": [7.62, 1.51, 6.79], "O83": [7.78, 11.42, 4.86], "O84": [4.85, 8.3, 10.82], "Si85": [2.11, 8.97, 6.6], "Si86": [0.54, 7.97, 3.93], "Si87": [2.04, 0.58, 11.35], "Si88": [2.63, 3.82, 6.69], "Si89": [2.16, 1.97, 8.82], "Si90": [5.29, 4.87, 7.38], "Si91": [3.82, 7.57, 11.84], "Si92": [9.02, 5.98, 3.24], "Si93": [3.84, 1.84, 4.86], "Si94": [3.77, 10.51, 4.47], "Si95": [6.63, 0.58, 10.94], "Si96": [8.81, 8.88, 2.7], "Si97": [4.21, 0.08, 9.45], "Si98": [6.85, 10.09, 4.77], "Si99": [9.08, 3.72, 1.1], "Si100": [9.62, 5.06, 10.29], "Si101": [9.78, 7.36, 9.44], "Si102": [6.42, 2.43, 6.26], "Si103": [5.73, 9.5, 10.21], "Si104": [3.21, 8.24, 2.81], "Si105": [8.64, 12.22, 6.05], "Si106": [6.28, 3.05, 0.12], "Si107": [4.21, 4.94, 1.22], "Ti108": [7.6, 4.95, 5.61]}}, "gap_in_hse06_ev": 5.28, "gap_in_r2scan_ev": 4.19, "levels": [{"charges": "+1/0", "above_valence_edge_in_hse06_ev": 0.25, "below_conduction_edge_in_hse06_ev": 5.03, "above_valence_edge_in_r2scan_ev": -0.33, "notes_on_hse06": ["Here a carrier lies mainly on the film's atoms beyond the defect's first neighbours at charge +1, in a trap that the film has anyway or that the defect made."]}, {"charges": "0/−1", "above_valence_edge_in_hse06_ev": 4.54, "below_conduction_edge_in_hse06_ev": 0.75, "above_valence_edge_in_r2scan_ev": 3.9}, {"charges": "−1/−2", "above_valence_edge_in_hse06_ev": 5.59, "below_conduction_edge_in_hse06_ev": -0.31, "above_valence_edge_in_r2scan_ev": 4.39, "notes_on_hse06": ["Here it lies above the conduction edge, so charge −2 is at best metastable."]}], "vertical_levels": [{"from_charge": "0", "to_charge": "−1", "above_valence_edge_in_hse06_ev": 5.99, "below_conduction_edge_in_hse06_ev": -0.71, "notes_on_hse06": ["Here it lies within the conduction band."]}, {"from_charge": "−1", "to_charge": "0", "above_valence_edge_in_hse06_ev": 2.93, "below_conduction_edge_in_hse06_ev": 2.35}, {"from_charge": "−2", "to_charge": "−1", "above_valence_edge_in_hse06_ev": 1.97, "below_conduction_edge_in_hse06_ev": 3.32}], "u_by_charge_in_hse06_ev": {"−1": 1.05}, "states_in_hse06": [{"charge": "+1", "unpaired_electrons": 1, "carriers": "some trapped elsewhere in the film", "lowest_of_the_charges_tried_at_fermi_levels": "below 0.25 eV", "formation_energy_in_r2scan_ev": -0.17, "correction_included_in_hse06_ev": 0.38, "bonds_of_the_added_Ti": "O at 1.66, O at 1.85, O at 1.85, O at 1.90 Å", "atoms_with_most_spin": [{"atom": "O80", "spin": 0.67, "from_the_added_atom_angstrom": 4.0, "bonds": "Si at 1.66, Na at 2.21, Na at 2.44, Na at 2.50 Å"}, {"atom": "O53", "spin": 0.27, "from_the_added_atom_angstrom": 4.6, "bonds": "Si at 1.60, Na at 2.32, Na at 2.39, Na at 2.60 Å"}], "unpaired_electrons_tried_in_either_method": [1], "starts": {"HSE06": 3, "r²SCAN": 9}, "largest_force_ev_per_angstrom": 0.019, "relaxed_positions_of_atoms_that_moved_over_0.15_angstrom": {"Na2": [1.24, 5.95, 12.37], "Na6": [6.25, 7.33, 2.92], "Na9": [3.21, 5.08, 4.09], "Na17": [0.31, 6.33, 6.66], "Na22": [2.51, 2.54, 1.9], "Na23": [5.98, 3.26, 3.1], "O27": [8.85, 7.34, 2.17], "O38": [3.5, 9.54, 5.73], "O53": [4.06, 7.28, 3.67], "O54": [2.42, 7.59, 11.21], "O57": [6.25, 5.89, 6.71], "O58": [4.77, 5.35, 8.89], "O61": [6.19, 1.41, 0.37], "O62": [4.87, 3.56, 0.95], "O63": [7.76, 5.9, 4.0], "O73": [4.32, 5.97, -0.01], "O75": [7.13, 9.18, 9.55], "O78": [8.0, 0.66, 10.34], "O80": [5.05, 5.51, 2.54], "O84": [5.0, 8.24, 10.78], "Si92": [9.1, 6.05, 3.13]}}, {"charge": "0", "unpaired_electrons": 0, "lowest_of_the_charges_tried_at_fermi_levels": "above 0.25 eV and below 4.54 eV", "formation_energy_in_r2scan_ev": -0.5, "bonds_of_the_added_Ti": "O at 1.66, O at 1.84, O at 1.86, O at 1.90 Å", "unpaired_electrons_tried_in_either_method": [0], "starts": {"HSE06": 2, "r²SCAN": 7}, "largest_force_ev_per_angstrom": 0.025, "relaxed_positions_of_atoms_that_moved_over_0.15_angstrom": {"Na10": [4.41, 3.5, 10.16], "Na17": [0.28, 6.37, 6.71], "O27": [8.84, 7.34, 2.17], "O57": [6.22, 5.93, 6.7], "O58": [4.77, 5.39, 8.89], "O63": [7.77, 5.94, 4.04], "Si92": [9.09, 6.06, 3.13]}}, {"charge": "−1", "unpaired_electrons": 1, "carriers": "on or beside the defect", "lowest_of_the_charges_tried_at_fermi_levels": "above 4.54 eV", "formation_energy_in_r2scan_ev": 3.4, "correction_included_in_hse06_ev": 0.26, "bonds_of_the_added_Ti": "O at 1.71, O at 1.99, O at 2.00, O at 2.00 Å", "atoms_with_most_spin": [{"atom": "Ti108", "spin": 0.9}], "unpaired_electrons_tried_in_either_method": [1], "starts": {"HSE06": 2, "r²SCAN": 9}, "largest_force_ev_per_angstrom": 0.039, "relaxed_positions_of_atoms_that_moved_over_0.15_angstrom": {"Na7": [7.27, 7.8, 7.78], "Na10": [4.43, 3.45, 10.15], "Na23": [6.16, 3.69, 3.11], "O26": [9.18, 4.67, 6.44], "O27": [8.9, 7.34, 2.15], "O57": [6.19, 6.01, 6.83], "O58": [4.72, 5.31, 8.93], "O63": [7.7, 5.86, 3.93], "O68": [9.54, 4.68, 2.38], "Ti108": [7.68, 5.17, 5.79]}}, {"charge": "−2", "unpaired_electrons": 0, "carriers": "on or beside the defect", "formation_energy_in_r2scan_ev": 7.79, "correction_included_in_hse06_ev": 1.0, "bonds_of_the_added_Ti": "O at 1.70, O at 1.77, O at 2.03, O at 2.04, Si at 2.54 Å", "other_minima": [{"uncorrected_energy_over_this_in_hse06_ev": 0.73, "unpaired_electrons": 2, "carriers": "some away from the defect"}], "unpaired_electrons_tried_in_either_method": [0, 2], "starts": {"HSE06": 2, "r²SCAN": 20}, "largest_force_ev_per_angstrom": 0.014, "relaxed_positions_of_atoms_that_moved_over_0.15_angstrom": {"Na2": [1.26, 5.99, 12.92], "Na3": [9.54, 9.08, 6.21], "Na6": [6.27, 7.19, 3.31], "Na7": [7.38, 7.79, 7.46], "Na9": [3.69, 5.18, 4.03], "Na11": [-0.15, -0.72, 8.52], "Na24": [7.02, 10.83, 7.92], "O25": [6.74, 3.64, 5.1], "O26": [8.96, 4.67, 6.51], "O27": [8.61, 7.13, 2.46], "O34": [9.16, 9.57, 1.46], "O36": [2.83, 4.83, 1.7], "O42": [6.61, 9.47, 6.07], "O43": [9.03, 11.14, 6.96], "O57": [6.11, 5.95, 6.71], "O58": [4.7, 5.36, 8.9], "O59": [10.5, 6.2, 4.07], "O62": [4.91, 3.49, 0.74], "O63": [8.12, 7.03, 5.2], "O64": [5.32, 10.68, 4.11], "O68": [9.66, 4.62, 2.36], "O69": [9.93, 4.84, 11.87], "O70": [0.67, 1.46, 8.31], "O72": [2.57, 3.36, 8.32], "O73": [4.43, 5.99, -0.03], "O80": [5.37, 5.42, 2.42], "O83": [7.7, 11.58, 4.72], "Si90": [5.17, 4.91, 7.47], "Si92": [8.97, 5.78, 3.42], "Si98": [6.79, 10.22, 4.69], "Si102": [6.39, 2.57, 6.21], "Si107": [4.36, 4.98, 1.3], "Ti108": [7.71, 5.36, 5.59]}}], "notes_on_the_results": {"warnings": ["HSE06 often shares a hole between two O in silica, as at five of our six sites of Al there, where spin resonance finds it on one."]}}